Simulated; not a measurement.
{"formula": "C14H12ClCoN11", "space_group": "P2_1", "property": "band gap and magnetic moments under pressure", "method": {"name": "r²SCAN+rVV10, from cells of slightly less and more volume with the shape and atoms relaxed, at 0 K", "program": "dft", "known_error": "In our tests of r²SCAN on nine mostly stiff crystals without moments, the gap's dE/d ln V was on average 1.0 eV from the measured one and its dE/dP 7 meV per GPa, though a soft crystal's error per GPa can be many times that, and those tests say nothing of a magnet's slopes."}, "notes": ["Its molecules, chains or layers are only weakly bound to one another, so the modulus, and any slope per GPa, is rough.", "The remaining notes are on the crystal's structure and ground state.", "Without a U, the gap in r²SCAN+rVV10 of a compound with moments on an open d shell can be several times too narrow.", "r²SCAN+rVV10 can choose the wrong magnetic order, or give one to a crystal that really has none."], "caution": "Some of these results are doubtful; see the notes after them.", "structure": {"cell": {"a": 7.885, "b": 13.644, "c": 8.059, "beta": 111.52}, "sites": [["Co", "2a", 0.1533, -0.0003, 0.1031], ["C", "2a", 0.0027, 0.5298, 0.6264], ["C", "2a", 0.0836, 0.8568, 0.7517], ["C", "2a", 0.0976, 0.6677, 0.1513], ["C", "2a", 0.1248, 0.1413, 0.5767], ["C", "2a", 0.1158, 0.4556, 0.7382], ["C", "2a", 0.1777, 0.8442, 0.6398], ["C", "2a", 0.2182, 0.1338, 0.4632], ["C", "2a", 0.2055, 0.354, 0.9583], ["C", "2a", 0.2647, 0.8054, 0.2582], ["C", "2a", 0.3087, 0.9583, 0.8361], ["C", "2a", 0.3231, 0.3452, 0.869], ["C", "2a", 0.3629, 0.6406, 0.9256], ["C", "2a", 0.4238, 0.0327, 0.9455], ["C", "2a", 0.4825, 0.6362, 0.8377], ["N", "2a", 0.0056, 0.6119, 0.0474], ["N", "2a", 0.0149, 0.5747, 0.4823], ["N", "2a", 0.0767, 0.4235, 0.8763], ["N", "2a", 0.1378, 0.064, 0.3367], ["N", "2a", 0.1661, 0.9282, 0.8737], ["N", "2a", 0.1978, 0.7225, 0.2808], ["N", "2a", 0.2644, 0.4102, 0.73], ["N", "2a", 0.3282, 0.8827, 0.2538], ["N", "2a", 0.3199, 0.9094, 0.6951], ["N", "2a", 0.3851, 0.0686, 0.0812], ["N", "2a", 0.4248, 0.5745, 0.063], ["H", "2a", 0.0393, 0.3205, 0.2526], ["H", "2a", 0.1103, 0.5578, 0.4276], ["H", "2a", 0.147, 0.1862, 0.6928], ["H", "2a", 0.1554, 0.7955, 0.5286], ["H", "2a", 0.209, 0.316, 0.0767], ["H", "2a", 0.2404, 0.6826, 0.8997], ["H", "2a", 0.3389, 0.1727, 0.4681], ["H", "2a", 0.3238, 0.4242, 0.6381], ["H", "2a", 0.3665, 0.5553, 0.1535], ["H", "2a", 0.4168, 0.9221, 0.6399], ["H", "2a", 0.4428, 0.3008, 0.8937], ["H", "2a", 0.4776, 0.6758, 0.7203], ["Cl", "2a", 0.3388, 0.4804, 0.3859]], "relaxed_in": "r²SCAN+rVV10", "starting_structure": "a measured one from the Crystallography Open Database"}, "values": {"gap_slope_with_pressure_meV_per_GPa": -16.8, "gap_slope_with_log_volume_eV": 0.23, "least_direct_gap_slope_with_log_volume_eV": 0.28, "log_moment_slope_with_log_volume": -0.02, "hydrostatic_bulk_modulus_GPa": 13.6}, "ground_state": {"method": "r²SCAN+rVV10", "program": "dft", "energy_above_hull_meV_per_atom": 184, "band_gap_eV": 1.79, "magnetic_order": "antiferromagnetic"}, "notes_on_the_results": {"notes": ["With 2% less and more volume (steps of 0.02 in ln V), and the shape and atoms relaxed, in the same magnetic order, the pressure changes by +0.30 and −0.24 GPa, which is a bulk modulus of 13.6 GPa. Each 1% of volume changes a by 0.24%, b by 0.30% and c by 0.27%, and the angles too.", "The r²SCAN+rVV10 gap changes by −5 meV when squeezed and by +4 meV when stretched, so dE/d ln V is 0.23 eV and dE/dP is −16.8 meV per GPa.", "The least direct gap changes by −6 meV when squeezed and by +5 meV when stretched, so its dE/d ln V is 0.28 eV and its dE/dP is −20.2 meV per GPa.", "The integral of the spin density's size, which is 0.08 μB per atom, changes by +0.04% when squeezed and by −0.03% when stretched, so d ln m/d ln V is −0.02.", "A slope of under 1 eV in the volume is within the method's error, so even its sign is unsure.", "The remaining notes are on the crystal's structure and ground state.", "The spins lie 7.2 Å or more apart and hardly couple, so they would be paramagnetic at all but the lowest temperatures."]}, "run_times": {"this_property": ["r²SCAN+rVV10 relaxation in a fixed cell, 9 runs (78 atoms, 48 k-points, spin-polarised): from 2.3 min (4 steps) to 15 min (5 steps) on 16 vCPUs, summing to 74 min.", "r²SCAN+rVV10 single point with band energies, 3 runs (78 atoms, 48 k-points, bands at 20 k-points, spin-polarised): 2.6 to 3.6 min each on 16 vCPUs (Intel Xeon), summing to 9.3 min.", "Together these used 22 vCPU-hours."]}}